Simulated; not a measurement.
{"what": "the As 3d and Ga 2p XPS lines at a defect", "defect": "a dangling bond on As, backed by one As, one Ga and one In", "place": "1.3 Å into the In₀.₅Ga₀.₅As from interface 2, the lower As-terminated (001) face of In₀.₅Ga₀.₅As under Al₂O₃", "stack": "Al₂O₃ on As-terminated In₀.₅Ga₀.₅As(001)", "series": ["XPS lines: the dangling bonds of one stack, in a stack of Al₂O₃ on As-terminated In₀.₅Ga₀.₅As(001)"], "model": "The clean cell has 247 atoms and is 11.8 × 11.7 Å in the plane. It repeats 20 Å of In₀.₅Ga₀.₅As and 12 Å of amorphous Al₂O₃, with no vacuum. The cell is a periodic stack of 20 Å of In₀.₅Ga₀.₅As(001), at its own r²SCAN lattice in the plane, and 12 Å of amorphous Al₂O₃, of about 3.2 g/cm³. The alloy is ordered, with In and Ga in alternate planes that are normal to the interface. The channel's two faces have 13 As–Al and 4 As–H bonds, and 4 As–As between their own atoms. The film has just enough oxygen to close every shell. The learned potentials NEP89 and PET-MAD melted the film and cooled it over about 110 ps, with restraints that kept the faces' chosen bonds, the layers and a small dipole, and kept it from crystallising. It was chosen from several such quenches for a clean gap and a weak field in the channel, in r²SCAN. r²SCAN made and undid 12 defects in it, to let it settle, and relaxed its atoms and its period. A real interface has many local structures, and this is only one model. Its faces' As was allowed to bond to the film's metal but not to O, which sets a large dipole. Seven As atoms there are threefold. In HSE06 the film's bands, and probably its defects' levels with them, lie 1.7 eV lower against the channel than on a cation-terminated (001) face, and the barrier for electrons is 1.1 eV in place of 2.8. Measured barriers are nearer the latter.", "method": "XPS binding energies by ΔSCF in VASP 6.6.1, with plane waves to 420 eV and PAW potentials, in the screened hybrid HSE06, the meta-GGA r²SCAN and the GGA PBEsol, each self-consistent. A binding energy is the total energy with one core electron taken from one atom, less the ground state's, with the atoms held. The valence electrons relax about the hole. The hole is spherical and has no spin, and the other core electrons are frozen, so there are no multiplets, spin–orbit splittings, satellites or widths. The structures were relaxed beforehand in our DFT code's HSE06. The runs have the one k-point (¼, ¼, ¼). The electron leaves the cell, and the hole's periodic images are removed by this study's own solution of Komsa and Pasquarello's model, with the layers' calculated optical permittivities. That leaves a lone hole at its nearest interface, with the thick layer on each side going on for ever, and with any layer of under 8.5 Å between them as it is. No layer has free carriers. The defect has the lowest form that a search found near its site, from starts that were built by rule or proposed by learned potentials. It's named as it was built, and its bonds show what it became. Only a few of the added and near atoms have a hole. Most near ones were picked for a bond to an added atom or for the largest change of their potential in our DFT code, so they aren't typical. Each charge has the spin that a search for lower electronic states found in our DFT code, and keeps it with the hole. Of the charges that stayed at the defect, those given are up to three that HSE06 has lowest as the Fermi level crosses the gap of In₀.₅Ga₀.₅As, with the one at its top, and the neutral one of a bare O vacancy. None under −4 was tried, and those over +4 only for some impurities and added protons. The defect's own images are removed by that model too, with static permittivities, and its cell is lined up with the clean stack at the far atoms. The PAW files are Al_GW, As_GW, Ga_d, H, In_d and O. VASP's warning from BRMIX comes once, as a charged cell's run starts from neutral atoms' densities, and is harmless there. Where mixing didn't settle, a run went on by direct minimisation, and any error from FEXCP is that first try's.", "known_errors": "Against measurements, this study's HSE06 values (r²SCAN's at metals) were off on average by 0.32 eV (28.4%) in 55 shifts of atoms at interfaces or defects (with the right sign in 50 of the 51 of 0.3 eV or more), 0.33 eV (12.1%) in 16 shifts between layers (with the right sign in 16 of the 16 of 0.3 eV or more) and 0.42 eV (42% of a typical shift of 1 eV) in 38 lines counted from another element's or from a metal's Fermi level. Our marks are 25% with nine right signs in ten for each of the first two groups, and 0.5 eV for the third. By those, the first misses. Without GeO₂'s values, whose miss led us to change Ge's PAW file, the first group was 0.29 eV (26.6%) off, and the first misses. 49 more measured values have no calculated one. A measured peak's assignment to a bonding is itself often inferred, and some were measured on another shell, as Ga's and Ge's 3d. Of the shifts in the first two groups, As's 2 were 0.53 eV (54%) off; Ga's 6 were 0.39 eV (55%) off, too small. As a test of the frozen core, HSE06's shifts between gas molecules were set against all-electron ΔSCF in PySCF: As 3d was, in one shift, 0.16 eV (4%) too large; Ga 2p was, on average over 2 shifts, 0.08 eV (5%) too large. In r²SCAN, a cell of twice the area moved six shifts in three clean stacks by up to 0.04 eV (4% of a shift of 1 eV), and a 4 × 4 mesh of k-points by up to 0.01. A shift between two layers includes this model's interface dipole. Its error can only be judged from the band offsets, which have the functional's own error too. In our DFT code's HSE06 its barrier for holes from In₀.₅Ga₀.₅As into amorphous Al₂O₃, as a mean over its interfaces, is 1.17 eV (44%) over one laboratory's measurement. Over this study's defects the size checks average 0.02, 0.03 and 0.07 eV at charges 0, ±1 and ±2 (about 9, 3 and 6% of the initial-state changes), though far-reaching forms have none. At ±3 and ±4, where few have one, the correction for the defect's images averages 0.4 eV (25%). No higher charge has one, so those are the least sure. ", "conventions": "A shift is positive where the binding energy is higher, and counts from a layer's mean line in the clean stack: As 3d and Ga 2p from that of the In₀.₅Ga₀.₅As. A mean line is that of the layer's regular inner atoms, with their mean initial state and the mean screening of up to three of them. A shift's initial-state part is that of the core's Kohn–Sham level in the ground state, and its final-state part is the rest, which comes from how the hole is screened. Each binding energy is calculated as a difference from the same line in a gas. A shift uses no measured value. The valence edge of In₀.₅Ga₀.₅As is its bulk's, at the layer's middle in the clean stack, in each functional's own bands, and a crystal's includes spin–orbit coupling. Its distance from this cell's last filled level is our DFT code's, with r²SCAN's for PBEsol. A measurement from the Fermi level is higher by that level's height over the edge. An IAO charge is an atom's charge in our DFT code's intrinsic atomic orbitals, in HSE06, without the hole. Atoms keep their numbers in the clean stack. A depth counts from the plane that divides two layers, which an interface's own atoms can lie on either side of. Interface 1 is the upper As-terminated (001) face of In₀.₅Ga₀.₅As under Al₂O₃. Interface 2 is the lower As-terminated (001) face of In₀.₅Ga₀.₅As under Al₂O₃. Added atoms follow the last. A change is an atom's binding energy with the defect, less its own in the clean stack. Places in Å count from the defect's centre, with z across the layers. A size check is what a cell of twice the area, relaxed again, would add to a line's initial-state part, going by the potential at that atom in our DFT code's HSE06. The values don't include it.", "mean_lines_of_the_clean_stack": [{"line": "Ga 2p", "layer": "In₀.₅Ga₀.₅As", "inner_atoms": 16, "of_which_a_hole_counts_in_the_mean": 1, "shift_eV": "the zero", "Ga 2p binding energy from the valence edge of In₀.₅Ga₀.₅As, less that of gaseous GaCl₃ from the vacuum, eV": {"HSE06": -9.56, "r²SCAN": -9.34, "PBEsol": -9.07}, "standard_deviation_of_their_initial_state_shifts_in_PBEsol_eV": 0.04, "slope_of_the_layer's_initial_state_shifts_along_z_in_PBEsol_eV_per_nm": 0.02, "part of the line that is screening by the other layers, in the continuum model, eV": 0.02}, {"line": "As 3d", "layer": "In₀.₅Ga₀.₅As", "inner_atoms": 40, "of_which_a_hole_counts_in_the_mean": 1, "shift_eV": "the zero", "As 3d binding energy from the valence edge of In₀.₅Ga₀.₅As, less that of gaseous AsH₃ from the vacuum, eV": {"HSE06": -8.48, "r²SCAN": -8.38, "PBEsol": -8.05}, "standard_deviation_of_their_initial_state_shifts_in_PBEsol_eV": 0.08, "slope_of_the_layer's_initial_state_shifts_along_z_in_PBEsol_eV_per_nm": 0.02, "part of the line that is screening by the other layers, in the continuum model, eV": 0.02}], "the_same_atoms_in_the_clean_stack": [{"atom": "As8", "place": "1.4 Å into the In₀.₅Ga₀.₅As from interface 2", "bonds_angstrom": {"H108": 1.504, "As7": 2.475, "Ga14": 2.568, "In11": 2.663}, "iao_charge": 0.1, "As 3d shift, eV": {"HSE06": 1.03, "r²SCAN": 1.02, "PBEsol": 0.8}, "parts_of_PBEsol's_shift_eV": {"initial_state": 0.6, "final_state": 0.2}}, {"atom": "Ga14", "place": "2.5 Å into the In₀.₅Ga₀.₅As from interface 2", "bonds_angstrom": {"As22": 2.492, "As23": 2.497, "As8": 2.568, "As5": 2.628}, "iao_charge": 0.12, "Ga 2p shift, eV": {"HSE06": 0.32, "r²SCAN": 0.25, "PBEsol": 0.17}, "parts_of_PBEsol's_shift_eV": {"initial_state": 0.17, "final_state": 0.0}}], "with_the_defect": [{"charge": "−1", "net_spin_moment_mu_B": 0, "Fermi levels at which our DFT code's HSE06 has it lowest of the charges that stayed at the defect, in eV over the valence edge of In₀.₅Ga₀.₅As where that layer comes nearest, in a gap of 0.52 eV": [0.0, 0.52], "place": "1.0 Å into the In₀.₅Ga₀.₅As from interface 2", "atoms_with_a_hole": [{"atom": "As8", "which": "0.0 Å from the defect's centre", "place": "1.0 Å into the In₀.₅Ga₀.₅As from interface 2", "bonds_angstrom": {"Ga14": 2.493, "As7": 2.5, "In11": 2.626}, "bond_angles_degrees": [95, 101, 109], "iao_charge": -0.14, "As 3d shift, eV": {"HSE06": -0.21, "r²SCAN": -0.22, "PBEsol": -0.24}, "parts_of_PBEsol's_shift_eV": {"initial_state": -0.24, "final_state": 0.0}, "change_eV": {"HSE06": -1.24, "r²SCAN": -1.23, "PBEsol": -1.04}, "parts_of_PBEsol's_change_eV": {"initial_state": -0.84, "final_state": -0.2}, "size_check_eV": -0.02}, {"atom": "Ga14", "which": "2.5 Å from the defect's centre", "place": "2.5 Å into the In₀.₅Ga₀.₅As from interface 2", "bonds_angstrom": {"As23": 2.487, "As8": 2.493, "As22": 2.497, "As5": 2.827}, "iao_charge": 0.12, "Ga 2p shift, eV": {"HSE06": -0.15, "r²SCAN": -0.19, "PBEsol": -0.2}, "parts_of_PBEsol's_shift_eV": {"initial_state": -0.23, "final_state": 0.03}, "change_eV": {"HSE06": -0.46, "r²SCAN": -0.44, "PBEsol": -0.38}, "parts_of_PBEsol's_change_eV": {"initial_state": -0.4, "final_state": 0.02}, "size_check_eV": -0.02}], "near_atoms_angstrom": {"As8": [0.0, 0.0, 0.0], "Ga14": [-0.96, 1.73, 1.51], "As7": [-1.5, -2.0, 0.03], "In11": [1.84, -1.06, 1.54], "O241": [-0.1, 1.77, -2.81], "O167": [-0.65, -0.94, -3.24], "Al111": [-0.69, -2.49, -2.36], "Al233": [-1.41, 0.62, -3.22], "As23": [-2.41, 0.34, 2.98], "O156": [1.2, -2.62, -2.63], "O205": [-2.58, 1.77, -2.48], "Al147": [-1.17, 3.16, -2.27], "Al182": [1.5, 1.48, -3.48], "As1": [3.11, 2.67, 0.0], "As24": [0.48, -2.5, 3.25], "In15": [-3.83, -1.09, 1.28], "Ga16": [-0.68, -3.85, 1.61]}, "PBEsol's initial-state changes of the near atoms' lines, with no hole, eV": {"As8 3d": -0.84, "Ga14 2p": -0.4, "As7 3d": -0.37, "In11 3d": -0.36, "O241 1s": -0.27, "O167 1s": -0.05, "Al111 2p": -0.21, "Al233 2p": -0.02, "As23 3d": -0.25, "O156 1s": -0.29, "O205 1s": -0.2, "Al147 2p": -0.23, "Al182 2p": -0.21, "As1 3d": -0.15, "As24 3d": -0.22, "In15 3d": -0.19, "Ga16 2p": -0.22}}], "agreement_of_the_functionals_on_the_changes": {"margin": 0.1, "all methods": {"on_each_atom's_sign": {"agree": 2, "disagree": 0}, "on_each_pair's_order": {"agree": 1, "disagree": 0}}, "r²SCAN against HSE06": {"on_each_atom's_sign": {"agree": 2, "disagree": 0}, "on_each_pair's_order": {"agree": 1, "disagree": 0}, "mean_difference": 0.015, "mean_absolute_difference_as_percent_of_the_mean_size": 1.8, "mean_absolute_difference_in_changes_between_atoms_as_percent_of_their_mean_size": 1.3}, "PBEsol against HSE06": {"on_each_atom's_sign": {"agree": 2, "disagree": 0}, "on_each_pair's_order": {"agree": 1, "disagree": 0}, "mean_difference": 0.14, "mean_absolute_difference_as_percent_of_the_mean_size": 16.5, "mean_absolute_difference_in_changes_between_atoms_as_percent_of_their_mean_size": 15.4}}, "median minutes for one hole on 32 CPUs, with each functional starting from the last one's orbitals": {"PBEsol": 4.5, "r²SCAN": 5.8, "HSE06": 31.0}, "run_times": ["single points of the ground state in VASP, in PBEsol, then r²SCAN, then HSE06, 2 runs (246 to 247 atoms): 3,687 to 4,898 s each on 32 vCPUs (AMD EPYC).", "single points with a core hole in VASP, in PBEsol, then r²SCAN, then HSE06, 6 runs (246 to 247 atoms): 2,044 to 3,323 s each on 32 vCPUs (AMD EPYC, Intel Xeon)."]}